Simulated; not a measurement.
{"step": "Ir(acac)3* + O* → Ir(acac)2* + CH3C(O)2CHC(CH3)O*", "covered_by": "O*, 8 in the cell, or 5.0 a nm²", "abbreviations": {"acac": "acetylacetonate, C5H7O2"}, "face": "Ir(111)", "about": "Part of a network of reactions for the thermal atomic layer deposition of Ir on itself. The slab was cut from the crystal at rev-vdW-DF2's lattice (a = 3.859 Å), and is 11.1 Å thick, with its lowest 67% of atoms held. In rev-vdW-DF2's tests of this slab with Cl, CO and an adatom, a finer k-mesh than the energies' moved an energy of adsorption by up to 0.02 eV (1.0%), a wider cell (where the site was the same) by 0.05 eV (2.3%), and more held layers by 0.06 eV (2.9%), where the percentages are of those energies' mean size.", "method": "Plane-wave PAW DFT in our DFT code. rev-vdW-DF2 made the structures and vibrations, from starts that learned potentials proposed, and r²SCAN+rVV10, optB88-vdW and RPBE are single points on those structures. optB88-vdW is close kin to rev-vdW-DF2, so their agreement shows little. RPBE has no dispersion, so it binds large fragments too weakly, to the slab and to each other. A star marks what is adsorbed. Energies are electronic, with no zero-point energy unless they say so. PET-MAD ran with D3 dispersion. The slab is Ir150, with its lowest 100 atoms held, in a cell of 1.61 nm² by 32.5 Å, with a dipole correction. Its k-mesh is 2×2 shifted for structures and 3×3 shifted for energies, which are extrapolated from a Gaussian smearing of 0.2 eV. Each energy had a search for lower electronic states. rev-vdW-DF2's also tested for a magnet, and the other methods have spin only where it found one. In a bond or a structure the slab's atoms are marked (s) and the layer's (l), and z is from the slab's highest atom under the layer alone. Atoms count as bonded within 1.22 times the sum of their covalent radii plus 0.1 Å, and hollows of different stacking aren't told apart. Wavenumbers are with the slab held still, so by the reduced mass the stretch of a bond to one of its atoms is too low, by up to about half where that atom is much the lighter. The layer is held still too, so the stretch of a heavy atom's bond to one of its light atoms can be several times too low. The layer's copies are spectators, and whatever the equation names is added to them. Every structure has that same count, which stay whole on the slab but are arranged anew, and its energy is taken against the layer alone, as its own search arranged it, which needn't be the lowest way. What is added can squeeze the spectators into the rest of a small cell, which can cost more than on a wide face at this coverage. Only a metal atom that is added, bare or in a complex, may bond to spectators, and not if one of its ligands is their like. Any other bond to one counts as another species, and so as another step. Whether such a layer would form, or last at a process's temperature, isn't tested here. Each reactant and product is at its lowest found, in a cell of its own with the whole layer. But Ir(acac)3* was sought by landing the free molecule, so a lower form may lie behind a barrier. A path may pass through such a form, and the values still count from the given one.", "the_layer_alone_in_rev-vdW-DF2": {"copies_by_their_bonds": {"O to 3 Ir": 8}}, "search": "The learned potential PET-MAD began 64 scans, and refined the lowest. DFT tried 1 of its lowest paths, and a lower one may exist. Moves between sites, of the spectators too, are taken to be faster than the step.", "known_errors": ["Against 15 barriers of small molecules on Ru, Rh, Ir and NiAl, derived from measurements (three are those of functionals that match molecular beams, one of them RPBE), the mean absolute error was 0.41 eV (46% of the mean size) in rev-vdW-DF2, 0.50 (55%) in r²SCAN+rVV10, 0.35 (39%) in optB88-vdW and 0.16 (18%) in RPBE. On average rev-vdW-DF2 put the 7 from the gas 0.56 eV (77%) too low, the 5 splittings on the surface 0.29 eV (31%) too low and the 3 recombinations 0.28 eV (22%) too high. In rev-vdW-DF2, 29 differences between them of over 0.2 eV (0.87 on average) were 58% off, and 86% had the right sign. So rev-vdW-DF2 missed our pass mark (0.2 eV and 25%, with differences under 50% off and 85% right in sign). RPBE met it. Trends between faces are barely tested. No measured case had a halogen, a precursor or a large ligand, or was on Mo or a silicide.", "In all 26 whole reactions that were checked against tabulated enthalpies (of metal halides, carbonyls and RuO₄), all four methods put the way from the gaseous precursor to the film too far uphill, by a mean 1.6 to 1.9 eV a molecule (47% to 57% of the mean size). Their spread doesn't show this error, and how it's shared among the steps is unknown.", "That check is of clean faces. Among spectators only two values were checked, water's binding among O on Ru and CO's barrier to burning among O on Rh (with 0.44 of a layer, against the measured 0.5), and the mean absolute error was 0.18 eV (20% of the mean size) in rev-vdW-DF2, 0.33 (37%) in r²SCAN+rVV10, 0.18 (21%) in optB88-vdW and 0.27 (30%) in RPBE. These are too few for a pass.", "A lower arrangement may exist. A fragment that is no step's reactant has seldom had such a start.", "Of 161 random states and tops on covered faces, a search twice as long from another seed found one lower by over 0.1 eV for 29 (18%), by 1.12 eV at most, and only a higher one for 25. It found one for 1 of the 2 that had none.", "In 14 random cases with no spin in the narrower cells, VASP's r²SCAN+rVV10 gave the saddles' heights over their two ends within 0.008 eV of this program's on average (1.0% of their mean size), and 0.04 eV at worst."], "outcome": "On the lowest proposed path DFT couldn't converge this step's saddle, so the barrier is only an estimate, which may be too high or too low. The top is no stationary point: DFT relaxed it with its reacting coordinates held where PET-MAD's path was highest, and with springs on any other bond within the adsorbate that was about to part. Its distances from the slab were held too, as a first relaxation slid away from that point or was otherwise unsound. ", "in_rev-vdW-DF2": {"apart": {"Ir(acac)3*": "C to 1 Ir (×3); O to 1 Ir", "O*": "O to 3 Ir"}, "at_the_top": {"bonds_to_the_slab_Å": {"C8–Ir(s)": [2.21], "C10–Ir(s)": [2.12], "O15–Ir(s)": [2.09], "O44–Ir(s)": [2.04, 2.04, 2.07]}, "own_bonds_Å": {"C2–C6": 1.5, "Ir1–O7": 1.99, "C6–O7": 1.27, "C6–C8": 1.46, "C8–C10": 1.51, "C10–C11": 1.52, "Ir1–O15": 2.05, "C10–O15": 1.45, "C16–C20": 1.5, "Ir1–O21": 2.01, "C20–O21": 1.29, "C20–C22": 1.4, "C22–C24": 1.4, "C24–C25": 1.5, "Ir1–O29": 1.98, "C24–O29": 1.29, "C30–C34": 1.51, "Ir1–O35": 2.07, "C34–O35": 1.3, "C34–C36": 1.39, "C36–C38": 1.43, "C38–C39": 1.51, "C38–O43": 1.26}, "bader_charge_e": -0.67, "bader_charges_e": {"Ir1": 1.54, "C2": 0.01, "C6": 0.77, "O7": -1.05, "C8": -0.11, "C10": 0.34, "C11": 0.03, "O15": -0.91, "C16": 0.03, "C20": 0.71, "O21": -1.0, "C22": -0.03, "C24": 0.72, "C25": 0.02, "O29": -1.03, "C30": 0.01, "C34": 0.69, "O35": -1.06, "C36": -0.08, "C38": 0.83, "C39": -0.01, "O43": -1.04, "O44": -0.78}, "work_function_eV": {"the_layer_alone": 6.11, "with_it": 4.33}, "to_the_nearest_spectators_Å": ["H37–O(l) 2.49", "H5–O(l) 2.58", "H31–O(l) 2.59"]}}, "notes": ["Some of the clean face's values are from a cell of another width.", "The clean face's top is no saddle.", "The two faces' tops are bound in unlike ways, so their difference includes a change of path."], "run_times": ["a search for a fragment's layers with the learned potential PET-MAD (179 atoms): 2,130 s on 16 vCPUs (AMD EPYC).", "anneals by molecular dynamics, and relaxations with a learned potential, and not DFT (158 atoms): 141 s on one shared H100.", "relaxations with a learned potential, and not DFT (158 atoms): 1 s on one shared H100.", "rev-vdW-DF2 relaxation of a slab in our DFT code, 4 runs (158 atoms): 162 to 243 s each on 16 vCPUs (AMD EPYC).", "a run of our DFT code that needed more memory, 2 runs (158 atoms): 204 to 214 s each on 16 vCPUs (AMD EPYC).", "rev-vdW-DF2 single point on a slab in our DFT code, with a search for lower electronic states, 3 runs (158 to 202 atoms): 683 to 1,316 s each on 32 vCPUs (AMD EPYC, Intel Xeon).", "a search for a fragment's poses with the learned potential PET-MAD (193 atoms): 1,381 s on 16 vCPUs (AMD EPYC).", "a search for a step's saddles with the learned potential PET-MAD, 2 runs (194 to 202 atoms): 8,400 to 14,374 s each on 16 vCPUs (AMD EPYC).", "a search for a fragment's poses among spectators with the learned potential PET-MAD (201 atoms): 956 s on 16 vCPUs (AMD EPYC).", "rev-vdW-DF2 search for a saddle and its ends in our DFT code, with the learned potential PET-MAD choosing the steps (202 atoms): 37,429 s on 16 vCPUs (AMD EPYC).", "r²SCAN+rVV10 single point on a slab in our DFT code, with a search for lower electronic states (158 atoms): 733 s on 16 vCPUs (AMD EPYC).", "optB88-vdW single point on a slab in our DFT code, with a search for lower electronic states (158 atoms): 217 s on 16 vCPUs (AMD EPYC).", "RPBE single point on a slab in our DFT code, with a search for lower electronic states (158 atoms): 166 s on 16 vCPUs (AMD EPYC).", "rev-vdW-DF2 single point on a slab in our DFT code, with a search for lower electronic states (158 atoms): 92 s on 16 vCPUs (AMD EPYC).", "rev-vdW-DF2 relaxation of a held top in our DFT code, with the learned potential PET-MAD choosing the steps (202 atoms): 455 s on 16 vCPUs (AMD EPYC).", "r²SCAN+rVV10 single point on a slab in our DFT code, with a search for lower electronic states (202 atoms): 640 s on 32 vCPUs (Intel Xeon).", "optB88-vdW single point on a slab in our DFT code, with a search for lower electronic states (202 atoms): 202 s on 32 vCPUs (AMD EPYC).", "RPBE single point on a slab in our DFT code, with a search for lower electronic states (202 atoms): 166 s on 32 vCPUs (AMD EPYC).", "rev-vdW-DF2 force constants of an adsorbate by finite differences in our DFT code, 8 runs (202 atoms): 1,889 to 3,764 s each on 16 vCPUs (AMD EPYC)."]}